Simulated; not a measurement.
{"formula": "PaTe2I2", "space_group": "C2/m", "property": "magnetic ground state among collinear orders", "method": {"name": "r²SCAN+rVV10", "program": "dft", "known_error": "On compounds of Ce, Yb and the actinides in our tests, it told rightly whether a magnet has a net moment or is an antiferromagnet in 29 of 41, and gave moments to 30 of 43 that have no magnetic order. Its competing phases and elements may have used any of our builds. Put on one zero, their energies agreed within 0.13 meV per atom in nine of ten, but about one magnetic run in fifty ended in another state."}, "notes": ["The moments are spins alone, and a site's is that within a sphere whose radius is about 0.4 of its atom's shortest bond.", "The values with spin–orbit coupling rest on a further run, with no atom moved and the spins started along c. All the others leave it out.", "Few compounds of Pa have been made, so a missing competing phase is likelier than usual.", "A partly filled 5f shell has several states in r²SCAN, and a calculation can end in one that is up to 0.1 eV per atom above the lowest, with another gap and another ranking of the magnetic orders. In our tests, r²SCAN's volumes for metals with moments on uranium, plutonium or americium ran from 6% too small to 15% too large.", "DFT can miss strong correlation in the 5f bands of protactinium, so the real states at the Fermi level may be quite different.", "Without a U, r²SCAN+rVV10 can turn an insulating oxide or halide with moments into a metal.", "r²SCAN+rVV10 can give a metal moments that are too large, or that the real one lacks, and can choose the wrong order."], "caution": "Some of these results are doubtful; see the notes after them.", "structure": {"cell": {"a": 7.554, "b": 14.061, "c": 7.69, "beta": 110.94}, "sites": [["Pa", "4g", 0, 0.1375, 0], ["Te", "4i", 0.1317, 0, 0.346], ["Te", "4i", 0.3496, 0, 0.1249], ["I", "8j", 0.2295, 0.2088, 0.7482]], "relaxed_in": "r²SCAN+rVV10", "starting_structure": "a calculated one from the Alexandria database"}, "values": {"magnetic_order": "antiferromagnetic", "kind_of_order_is_decided_in_this_method": false, "net_moment_μB_per_formula_unit": 0.0, "site_moments_μB": {"Pa": [0.94, -0.94]}, "with_spin_orbit": {"sizes_of_spin_moments_μB": {"Pa": 0.81}}, "without_it_on_the_same_k_points": {"sizes_of_spin_moments_μB": {"Pa": 0.94}}, "list_of_orders": [{"order": "the ground state's order (spins opposed in none of the Pa–Pa pairs at 3.76 Å, half at 4.95 Å and all at 7.60 Å)", "energy_meV_per_magnetic_atom": -5.3}, {"order": "spins opposed in none of the Pa–Pa pairs at 3.76 Å, half at 4.95 Å and none at 7.60 Å", "energy_meV_per_magnetic_atom": -2.1}, {"order": "parallel spins", "energy_meV_per_magnetic_atom": 0}, {"order": "spins opposed in none of the Pa–Pa pairs at 3.76 Å, none at 4.95 Å and all at 7.60 Å", "energy_meV_per_magnetic_atom": 2.9}, {"order": "spins opposed in all of the Pa–Pa pairs at 3.76 Å, half at 4.95 Å and none at 7.60 Å", "energy_meV_per_magnetic_atom": 65}]}, "ground_state": {"method": "r²SCAN+rVV10", "program": "dft", "energy_above_hull_meV_per_atom": 0}, "notes_on_the_results": {"notes": ["By their coarse meshes of k-points, the list's energies can be several meV off.", "The moments on protactinium are the spins alone, without the orbital moment, which opposes the spin and is usually as large or larger. The real moments on protactinium, and their order, may be quite different, and in many such metals they vanish.", "The magnetic order is undecided, since the lowest states are too close to rank with confidence. One of them has a net moment of 1.0 μB per formula unit, and the values are for another. Spins are parallel out to 3.87 Å, and opposed in half of the Pa–Pa pairs at 4.93 Å. The spins form (1 1 −1) layers 1.6 to 4.2 Å apart, two up and two down.", "This is the lowest state found from 14 collinear starts. The list's distances and energies, per Pa, are from rougher runs with fewer k-points, on the structure to which parallel spins first relaxed. With the two compared states relaxed and with the full k-points, this state lies 1.4 meV per Pa below parallel spins. The list leaves out further states, from +10.4 up.", "Parallel spins gain 8.2 meV per Pa by a distortion that changes the crystal's symmetry, to which an opposed order led, and the comparison allows for that. Much of that gain may come from another filling of the f orbitals, and not from the atoms' moves.", "In its magnetic order, a distortion strains the crystal by up to 0.2% and shifts atoms by up to 0.03 Å, which is averaged out in the structure that is given. Before that averaging, Pa has 4 I at 3.12 to 3.21 Å.", "Spin–orbit coupling takes the ground state's density of states at the Fermi level from 0.19 to 0.27 per eV per atom."]}}